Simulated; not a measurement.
{"formula": "In4B6O15", "space_group": "R3", "property": "Seebeck coefficient against doping and temperature", "of": {"carriers": "holes"}, "method": {"name": "Boltzmann equation at a constant relaxation time, on HSE06's bands with spin–orbit coupling, as our own script fitted them to its levels and r²SCAN's", "program": "The DFT code and BoltzTraP2 26.3.1", "known_error": "In our only tests with gaps over 1 eV in r²SCAN, on three oxides and TiCoSb, whose gaps reach 2.2 eV, it fell short of all 14 measured coefficients, typically by a third."}, "notes": ["BoltzTraP2 interpolated the bands from 83 k-points that symmetry leaves distinct, and misses further points near the edges by about 1 meV.", "Each mass is that of one parabolic band with as many holes and the same conductivity or Seebeck coefficient.", "The values without an axis are for grains of all orientations side by side.", "While one sign of carrier conducts, the coefficient depends on how the relaxation time changes with energy, and not on its length. The second set of values has scattering in proportion to the density of states, which in doped crystals missed measurements by more, nearly always falling short, and sometimes had the wrong sign.", "The highest power factor is sought among the dopings of 10¹⁷ to 10²¹ per cm³ that give the coefficient the carriers' own sign, and leave the Fermi level within 0.5 eV of the gap.", "Doping only moves the Fermi level in the static crystal's bands, which is crude at 10²¹ per cm³. Phonon drag and polarons are left out, and whether the crystal can be so doped or so heated isn't calculated.", "The remaining notes are on the crystal's structure and ground state.", "The gap in r²SCAN is typically 20 to 30% too narrow, by our tests."], "structure": {"cell": {"a": 13.006, "c": 6.748}, "sites": [["In", "3a", 0, 0, 0], ["In", "9b", 0.0396, 0.7803, 0.0624], ["B", "9b", 0.1783, 0.051, 0.3234], ["B", "9b", 0.1884, 0.7168, 0.3219], ["O", "9b", 0.0447, 0.1476, 0.2064], ["O", "9b", 0.0753, 0.6871, 0.276], ["O", "9b", 0.1483, 0.1262, 0.8433], ["O", "9b", 0.1599, 0.0493, 0.5267], ["O", "9b", 0.1837, 0.7878, 0.9009]], "relaxed_in": "r²SCAN", "starting_structure": "a guess, made by putting other elements into another crystal's structure, and relaxing or resizing it with learned potentials"}, "values": {"net_doping_per_cm3": [1e+18, 1e+19, 1e+20, 1e+21], "seebeck_coefficient_microvolt_per_K": {"300 K": [685, 487, 290, 99], "600 K": [734, 536, 337, 134], "900 K": [754, 556, 357, 152]}, "seebeck_coefficient_with_scattering_by_density_of_states_microvolt_per_K": {"300 K": [653, 456, 264, 99], "600 K": [725, 527, 329, 131], "900 K": [747, 548, 350, 145]}, "seebeck_coefficient_by_axis_microvolt_per_K": {"a": {"300 K": [675, 477, 280, 88], "600 K": [722, 523, 324, 120], "900 K": [742, 544, 345, 140]}, "c": {"300 K": [695, 497, 299, 109], "600 K": [745, 546, 348, 144], "900 K": [763, 565, 366, 161]}}, "conductivity_over_relaxation_time_1e18_per_ohm_m_s": {"300 K": [0.0078, 0.078, 0.77, 7.0], "600 K": [0.0066, 0.066, 0.65, 5.9], "900 K": [0.0053, 0.053, 0.52, 4.6]}, "conductivity_over_relaxation_time_by_axis_1e18_per_ohm_m_s": {"a": {"300 K": [0.006, 0.06, 0.59, 4.9], "600 K": [0.0046, 0.046, 0.45, 3.9], "900 K": [0.0035, 0.035, 0.34, 2.9]}, "c": {"300 K": [0.012, 0.12, 1.1, 11], "600 K": [0.011, 0.11, 1.1, 10], "900 K": [0.0089, 0.088, 0.88, 8.0]}}, "fermi_level_below_the_valence_band_top_eV": {"300 K": [-0.14, -0.08, -0.02, 0.07], "600 K": [-0.34, -0.22, -0.1, 0.05], "900 K": [-0.55, -0.37, -0.19, 0.01]}, "conductivity_mass_in_electron_masses": {"300 K": [3.6, 3.6, 3.6, 4.0], "600 K": [4.3, 4.3, 4.3, 4.8], "900 K": [5.4, 5.4, 5.4, 6.1]}, "seebeck_mass_in_electron_masses": {"300 K": [4.4, 4.4, 4.3, 3.6], "600 K": [3.2, 3.2, 3.2, 2.6], "900 K": [2.5, 2.5, 2.5, 2.1]}, "highest_power_factor_over_relaxation_time_1e10_W_per_m_K2_s": {"300 K": 9.0, "600 K": 12, "900 K": 12}, "doping_at_that_power_factor_per_cm3": {"300 K": 4e+20, "600 K": 5e+20, "900 K": 6e+20}, "seebeck_coefficient_at_that_power_factor_microvolt_per_K": {"300 K": 174, "600 K": 189, "900 K": 198}, "gap_of_these_bands_eV": 5.18}, "ground_state": {"method": "r²SCAN", "program": "dft", "energy_above_hull_meV_per_atom": 100, "magnetic_order": "none"}, "notes_on_the_results": {"notes": ["The bands are r²SCAN's, corrected by a fit to HSE06's own levels at 36 k-points. Near the edges the fit misses a point that is left out of it by about 2 meV, on average.", "The bands have a gap of 5.18 eV, against a gap of 4.05 eV in r²SCAN with spin–orbit coupling.", "Within 0.3 eV of their top, the valence bands have maxima at a point near k = (0, 0.99, 0.01) (2 valleys). Here k is in the reciprocal axes of the conventional cell. Valleys with a barrier of under 15 meV between them count as one."]}, "run_times": {"this_property": ["r²SCAN+SOC single point with band energies, 5 runs (25 atoms, 32 k-points): from 15 s (bands at 5 k-points) to 1.7 min (bands at 87 k-points) on 16 vCPUs (Intel Xeon), summing to 3.9 min.", "Gaussian-process model of a hybrid's correction to the bands, 3 runs: 1 s each on 4 vCPUs (Intel Xeon), summing to 3 s.", "HSE06+SOC single point with band energies, 5 runs (25 atoms, 3×3×3 k-mesh, bands at 6 k-points, light settings): 2.7 to 5.8 min each on 32 vCPUs (Intel Xeon), summing to 23 min.", "BoltzTraP2, band interpolation and Boltzmann transport (25 atoms, 24 bands, 83 irreducible k-points): 6 s on 4 vCPUs (Intel Xeon).", "BoltzTraP2, band interpolation and search for valleys (25 atoms, 24 bands, 83 irreducible k-points): 2 s on 4 vCPUs (Intel Xeon).", "Together these used 13 vCPU-hours."]}}